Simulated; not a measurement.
{"material": "amorphous Ti₈₆Nb₁₄ oxide", "family": "optical oxide films and glasses", "design": {"base": "Ti", "second": "Nb", "second_percent": 14, "third": null, "third_percent": 0, "fourth": null, "fourth_percent": 0}, "nominal_atomic_percent": {"Nb": 4.56, "O": 67.43, "Ti": 28.01}, "method": "One cell of this glass, which learned potentials quenched from the melt and DFT then relaxed. One cell's values scatter about the glass's. Springs kept the hot anions from pairing. So fast a quench leaves more disorder than a real glass has, and the composition may really crystallise or unmix. VASP then calculated the cells in r²SCAN+rVV10 at one k-point, without spin. A cell counts as relaxed if no force is over 0.15 eV/Å. A learned potential proposes how the ions follow a strain or a field, and directions in which it slides are pinned. That can leave one cell's modulus a fifth too high. The moduli are Voigt's averages, an upper bound. Neighbours are counted within 1.32 times the cation's usual distance to its three nearest anions, and their means are over the cations. The mean bond length averages each kind of bond's median. The formation energy is from the elements' crystals and molecules, whose runs had their own cutoff and k-meshes, with no correction. The electrons' responses are plain r²SCAN's. The spectrum is of independent electrons on a finer mesh, with the empty bands raised by HSE06's shift. Tauc's line is fitted where α is 30,000 to 200,000 per cm, and no gap is given where it ends well below the cells' lowest transitions. The index is at 633 nm, from ε∞ in a finite field, with that spectrum's dispersion.", "check_against_measurements": {"summary": "Against measurements on dense films and bulk glasses of oxides and oxynitrides, this method's mean error, and its root-mean-square error in a change, were: density 1% low and 5% (45 cases); Young's modulus 18% low and 21% (29 cases); index 1% high and 3% (34 cases); dielectric constant κ 3% low and 37% (76 cases); Tauc gap 13% low and 23% (31 cases, and 1 with no value). Over amorphous materials of all sorts, they were 1% high and 2% for 50 bond lengths, and 1% high and 13% for 53 coordination numbers. No formation energy or thermal conductivity was compared.", "properties": {"density": {"bar": "met", "least_change_taken_as_resolved": "12%"}, "Young's modulus": {"bar": "missed, with an error in a change of 21% (23% among films), against a bar of 11% and 64% for predicting no change", "least_change_taken_as_resolved": "26%"}, "refractive index": {"bar": "missed, with an error in a change of 4.1% among films, against a bar of 3.5% and 19% for predicting no change", "least_change_taken_as_resolved": "7%"}, "dielectric constant κ": {"bar": "missed, with an error in a change of 37% (45% among films), against a bar of 15% and 90% for predicting no change", "least_change_taken_as_resolved": "57%"}, "Tauc gap": {"bar": "missed, with an error in a change of 23%, against a bar of 9% and 39% for predicting no change", "least_change_taken_as_resolved": "26%"}, "mean bond length": {"bar": "missed, with an error in a change of 2.7% among films, against a bar of 2% and 22% for predicting no change", "least_change_taken_as_resolved": "4%"}, "mean coordination number": {"bar": "missed, with an error in a change of 13% (15% among films), against a bar of 10% and 69% for predicting no change", "least_change_taken_as_resolved": "17%"}}}, "atoms_in_the_cell": {"Nb": 4, "O": 66, "Ti": 28}, "density_g_per_cm3": 4.014, "youngs_modulus_gpa": 117.93, "mean_coordination": 5.531, "mean_bond_length_angstrom": 1.931, "formation_energy_ev_per_atom": -3.241, "static_dielectric_constant": 28.788, "refractive_index": 2.398, "tauc_gap_ev": 4.15, "bulk_modulus_gpa": 92.843, "shear_modulus_gpa": 45.77, "electronic_dielectric_constant": 5.405, "hse06_gap_between_levels_at_gamma_ev": 4.24, "failures": [], "structure_from_the_learned_potential": {"cubic_cell_side_angstrom": 10.437, "positions_angstrom": {"Nb": [[2.234, 4.567, 5.125], [2.04, 8.635, 3.863], [5.315, 9.759, 4.186], [8.647, 10.054, 7.445]], "O": [[2.562, 7.01, 8.875], [6.94, 5.934, 4.652], [3.836, 5.677, 5.219], [7.072, 9.571, 8.241], [3.375, 7.798, 6.516], [7.066, 0.176, 3.77], [5.407, 9.364, 6.02], [8.662, 6.045, 9.584], [3.191, 10.131, 4.94], [1.875, 9.491, 7.882], [8.934, 8.802, 3.531], [2.722, 1.471, 0.922], [4.626, 10.346, 2.41], [7.619, 10.339, 0.325], [10.082, 5.12, 1.575], [3.898, 8.121, 3.658], [8.569, 2.04, 3.505], [6.277, 8.236, 3.365], [0.575, 7.224, 0.147], [5.28, 5.845, 2.421], [0.191, 1.08, 6.999], [1.689, 9.94, 2.657], [2.104, 4.635, 0.496], [2.385, 2.512, 8.695], [2.638, 4.87, 7.393], [2.196, 9.278, 10.406], [10.361, 0.579, 4.404], [7.998, 7.116, 1.653], [5.43, 3.694, 3.752], [5.853, 2.087, 7.572], [5.505, 5.264, 7.041], [8.881, 8.652, 6.261], [9.907, 0.197, 1.549], [8.271, 1.122, 6.122], [4.461, 3.883, 9.077], [3.178, 2.137, 3.307], [9.268, 3.508, 6.639], [4.465, 9.265, 8.7], [3.933, 3.222, 5.889], [0.162, 6.985, 7.754], [5.399, 8.37, 0.501], [0.534, 0.997, 9.832], [0.984, 5.737, 5.579], [7.803, 4.431, 2.431], [7.078, 3.479, 5.466], [8.446, 1.434, 8.637], [4.93, 6.596, 8.983], [5.194, 0.869, 10.209], [9.911, 3.826, 4.273], [7.526, 4.11, 8.371], [0.713, 2.631, 2.076], [3.26, 7.099, 1.14], [6.274, 2.146, 2.115], [8.828, 2.629, 0.747], [0.294, 4.29, 8.839], [9.326, 6.407, 4.351], [4.295, 3.378, 1.28], [3.296, 0.987, 7.107], [2.206, 4.62, 3.216], [9.816, 9.375, 8.795], [1.538, 2.683, 5.381], [1.315, 7.201, 2.917], [5.176, 1.272, 4.776], [6.559, 4.906, 0.289], [0.91, 8.464, 5.334], [8.689, 5.947, 6.644]], "Ti": [[3.808, 9.499, 7.007], [8.325, 5.575, 0.884], [5.854, 4.116, 1.937], [5.857, 4.983, 8.979], [3.661, 7.997, 9.966], [8.556, 4.79, 5.193], [5.562, 4.887, 5.173], [4.623, 1.398, 1.382], [1.274, 6.189, 1.371], [10.076, 2.106, 5.35], [10.106, 7.259, 5.924], [9.048, 0.139, 3.224], [3.245, 1.586, 4.969], [2.03, 4.249, 9.075], [9.19, 5.063, 8.184], [9.057, 1.057, 10.419], [7.639, 2.503, 7.312], [7.932, 7.336, 3.45], [0.839, 8.15, 8.928], [1.466, 0.848, 8.165], [2.42, 3.251, 1.933], [3.829, 6.305, 7.361], [6.155, 9.789, 9.889], [4.155, 2.635, 7.633], [1.424, 0.196, 0.931], [6.663, 2.108, 3.955], [9.515, 3.396, 2.367], [4.844, 7.496, 2.135]]}}, "structure_relaxed_by_dft": {"cubic_cell_side_angstrom": 10.461, "positions_angstrom": {"Nb": [[2.277, 4.581, 5.134], [2.037, 8.675, 3.895], [5.315, 9.77, 4.174], [8.679, 10.065, 7.449]], "O": [[2.564, 7.05, 8.903], [6.967, 5.913, 4.638], [3.873, 5.66, 5.195], [7.101, 9.601, 8.26], [3.384, 7.789, 6.509], [7.071, 0.174, 3.794], [5.408, 9.386, 6.013], [8.671, 6.059, 9.592], [3.178, 10.156, 4.963], [1.905, 9.493, 7.933], [8.957, 8.833, 3.538], [2.703, 1.478, 0.985], [4.612, 10.425, 2.439], [7.593, 10.424, 0.321], [10.087, 5.154, 1.579], [3.902, 8.164, 3.638], [8.448, 2.02, 3.22], [6.288, 8.256, 3.361], [0.58, 7.261, 0.163], [5.289, 5.842, 2.422], [0.218, 1.01, 7.08], [1.621, 9.988, 2.711], [2.095, 4.664, 0.505], [2.416, 2.506, 8.744], [2.65, 4.912, 7.432], [2.234, 9.343, 0.008], [10.302, 0.742, 4.396], [7.991, 7.138, 1.653], [5.47, 3.697, 3.745], [5.916, 2.043, 7.605], [5.543, 5.333, 7.056], [8.903, 8.642, 6.279], [9.898, 0.21, 1.541], [8.312, 1.113, 6.153], [4.506, 3.892, 9.069], [3.093, 2.22, 3.414], [9.337, 3.498, 6.675], [4.497, 9.244, 8.69], [4.008, 3.233, 5.981], [0.142, 6.963, 7.772], [5.389, 8.431, 0.518], [0.53, 0.981, 9.871], [0.994, 5.716, 5.576], [7.811, 4.451, 2.408], [7.124, 3.453, 5.473], [8.495, 1.426, 8.646], [4.93, 6.589, 9.051], [5.139, 0.854, 10.178], [9.858, 3.701, 4.272], [7.571, 4.13, 8.355], [0.693, 2.651, 2.032], [3.275, 7.114, 1.14], [6.224, 2.161, 2.062], [8.857, 2.705, 0.64], [0.319, 4.299, 8.87], [9.353, 6.407, 4.341], [4.256, 3.385, 1.288], [3.326, 0.965, 7.134], [2.162, 4.664, 3.222], [9.853, 9.365, 8.801], [1.591, 2.72, 5.529], [1.338, 7.24, 2.927], [5.188, 1.275, 4.784], [6.575, 4.894, 0.277], [0.907, 8.48, 5.366], [8.73, 5.917, 6.626]], "Ti": [[3.82, 9.492, 7.013], [8.343, 5.598, 0.88], [5.847, 4.126, 1.893], [5.904, 5.009, 8.97], [3.646, 8.043, 10.004], [8.593, 4.768, 5.166], [5.6, 4.87, 5.191], [4.613, 1.403, 1.339], [1.263, 6.205, 1.393], [10.25, 2.14, 5.555], [10.125, 7.252, 5.921], [9.037, 0.163, 3.221], [3.334, 1.59, 5.03], [2.058, 4.253, 9.108], [9.254, 5.097, 8.2], [9.064, 1.087, 10.435], [7.682, 2.498, 7.33], [7.95, 7.366, 3.452], [0.82, 8.138, 8.951], [1.513, 0.81, 8.258], [2.402, 3.281, 1.964], [3.85, 6.326, 7.413], [6.163, 9.818, 9.894], [4.22, 2.586, 7.7], [1.402, 0.205, 0.979], [6.684, 2.119, 3.906], [9.505, 3.376, 2.322], [4.849, 7.496, 2.127]]}}, "run_times": ["melt and quench on the learned potential PET-MAD-S 1.6 (with VASP's single points, to correct its pressure), 6 runs (98 to 102 atoms): 5,739 to 6,179 s each on 4 vCPUs (AMD EPYC).", "r²SCAN+rVV10 relaxation in VASP, 6 runs (98 to 102 atoms): 673 to 5,869 s each on 16 vCPUs (AMD EPYC).", "r²SCAN response to a field in VASP, 4 runs (98 to 102 atoms): 999 to 2,272 s each on 16 vCPUs (AMD EPYC, Intel Xeon).", "r²SCAN+rVV10 force constants in VASP, 4 runs (98 to 102 atoms): 997 to 1,742 s each on 16 vCPUs (AMD EPYC, Intel Xeon).", "r²SCAN+rVV10 elastic constants in VASP, 6 runs (98 to 102 atoms): 1,468 to 3,609 s each on 16 vCPUs (AMD EPYC, Intel Xeon).", "HSE06 levels in VASP, 4 runs (98 to 102 atoms): 175 to 415 s each on 16 vCPUs (AMD EPYC, Intel Xeon).", "r²SCAN optical spectrum in VASP, 4 runs (98 to 102 atoms): 902 to 1,324 s each on 16 vCPUs (AMD EPYC)."]}